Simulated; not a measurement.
{"formula": "Na4Y3BiS8", "space_group": "R-3m", "property": "spin–orbit splittings at the band edges", "method": {"name": "r²SCAN with spin–orbit coupling", "program": "dft", "known_error": "In our tests on 11 semiconductors with no atom heavier than tellurium, r²SCAN's split-off energies were typically 5% under the measured ones (in Carrier and Wei, arXiv:cond-mat/0403409), while its gaps are usually too narrow, and its spin splittings have had only one test against measurement (Sakano et al., arXiv:1205.3005)."}, "notes": ["The bands, and so the gap, were made self-consistent with spin–orbit coupling, with no atom moved.", "The crystal has an inversion, which with time reversal keeps every level twofold, so no band's spins are split.", "Coordinates of k are in the reciprocal axes of the conventional cell.", "The remaining notes are on the crystal's structure and ground state.", "Without spin–orbit coupling, the gap in r²SCAN of a compound of Pb, Bi or Po can be far wider than the real one, as it is in PbTe and Bi₂Te₃.", "With spin–orbit coupling a gap in r²SCAN is usually too narrow, so it needn't be nearer the real one than the gap without."], "structure": {"cell": {"a": 7.999, "c": 19.911}, "sites": [["Na", "3a", 0, 0, 0], ["Na", "9e", 0.5, 0, 0], ["Y", "9d", 0.5, 0, 0.5], ["Bi", "3b", 0, 0, 0.5], ["S", "6c", 0, 0, 0.2424], ["S", "18h", 0.1636, 0.8364, 0.0896]], "relaxed_in": "r²SCAN", "starting_structure": "a calculated one from the Alexandria database"}, "values": {"r²SCAN_gap_without_the_coupling_eV": 2.7, "r²SCAN_gap_with_the_coupling_eV": 2.46, "valence_top_at": "near k = (0.17, 0.42, 1)", "conduction_bottom_at": "Γ", "valence_spin_splitting_meV": 0, "valence_spin_splitting_coefficient_α_eV_Å": 0, "conduction_spin_splitting_meV": 0, "conduction_spin_splitting_coefficient_α_eV_Å": 0}, "ground_state": {"method": "r²SCAN", "program": "dft", "energy_above_hull_meV_per_atom": 1, "magnetic_order": "none"}, "notes_on_the_results": {"notes": ["Without the coupling, neither edge is a threefold level that lies clear of the other bands, so no split-off energy is given."]}, "run_times": {"this_property": ["r²SCAN+SOC single point with band energies (16 atoms, 3×3×3 k-mesh, with a search for the band edges over many further k-points): 12 s on 16 vCPUs (Intel Xeon)."]}}